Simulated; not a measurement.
{"formula": "Sc4NiIrCu2", "space_group": "R-3m", "property": "electric field gradients and quadrupole couplings", "method": {"name": "r²SCAN", "program": "dft", "known_error": "These runs use's own PAW data, which differ from the ground state's."}, "notes": ["The gradients are for atoms at rest. Vzz is the tensor's principal value of largest size. A coupling is the size of eQVzz/h, for the isotope's tabulated quadrupole moment Q (Stone, IAEA, INDC(NDS)-0833, 2021). A site's number counts its element's sites in the structure's order.", "Spin–orbit coupling is left out, which can move the gradients at and beside Ir. In our tests it moved some heavy elements' by next to nothing, and Bi's in Bi₂Se₃ by over half."], "caution": "Some of these results are doubtful; see the notes after them.", "structure": {"cell": {"a": 4.535, "c": 22.247}, "sites": [["Sc", "6c", 0, 0, 0.1242], ["Sc", "6c", 0, 0, 0.3743], ["Ni", "3a", 0, 0, 0], ["Ir", "3b", 0, 0, 0.5], ["Cu", "6c", 0, 0, 0.2489]], "relaxed_in": "r²SCAN", "starting_structure": "a calculated one from the Alexandria database"}, "values": {"sites": {"Sc1": {"Vzz_1e21_V_per_m2": 1.13, "asymmetry": 0.0, "isotope": "45Sc", "quadrupole_coupling_size_MHz": 6.01, "highest_NQR_line_MHz": 1.29}, "Sc2": {"Vzz_1e21_V_per_m2": -1.29, "asymmetry": 0.0, "isotope": "45Sc", "quadrupole_coupling_size_MHz": 6.87, "highest_NQR_line_MHz": 1.47}, "Ni": {"Vzz_1e21_V_per_m2": null}, "Ir": {"Vzz_1e21_V_per_m2": -2.01, "asymmetry": 0.0, "Vzz_axis": "along c (towards a neighbouring Sc)", "isotope": "191Ir", "quadrupole_coupling_size_MHz": 39.7, "highest_NQR_line_MHz": 19.9}, "Cu": {"Vzz_1e21_V_per_m2": -0.33, "asymmetry": 0.0, "isotope": "63Cu", "quadrupole_coupling_size_MHz": 1.76, "highest_NQR_line_MHz": 0.882}}}, "ground_state": {"method": "r²SCAN", "program": "dft", "energy_above_hull_meV_per_atom": 6, "magnetic_order": "none"}, "notes_on_the_results": {"notes": ["In 10²¹ V/m², Vzz comes out as +0.24 (asymmetry 0.00) at Ni. That isn't given as a value, since it changes much with the k-points.", "At Ir, a coarser mesh of k-points changes the gradient by 7%.", "By Löwdin's projections in the DFT code, Ir's d orbitals hold 8.18 electrons, and dxy + dx²−y² − (dxz + dyz)/2 − dz² is +0.01, with z along the axis of Vzz. These counts move charge from anions to cations, so they compare only between sites with like neighbours, and to about 0.03 electron. A positive imbalance makes Vzz more positive, but uneven p orbitals, which aren't counted, often outweigh it.", "The gradient at Ir is less sure than the known error says.", "At Sc1, Sc2 and Cu, a coarser mesh of k-points may change the gradient by up to a quarter, or by 0.04 × 10²¹ V/m² where it is small."]}, "run_times": {"this_property": ["r²SCAN single point with electric field gradients (8 atoms, 2,916 k-points): 2.2 min on 4 vCPUs (Intel Xeon).", "r²SCAN single point with electric field gradients on a coarser k-mesh as a check (8 atoms, 1,372 k-points): 29 s on 4 vCPUs (Intel Xeon).", "r²SCAN single point (8 atoms, 864 k-points): 38 s on 4 vCPUs (AMD EPYC).", "Together these used 13 vCPU-minutes."]}}